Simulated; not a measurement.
{"formula": "NiTcBr6", "space_group": "P-31m", "property": "effective masses", "method": {"name": "r²SCAN+U+rVV10 without spin–orbit coupling or phonons, as the bare bands' conductivity masses, averaged over each edge's carriers at 300 K", "program": "The DFT code and BoltzTraP2 26.3.1"}, "notes": ["A carrier's mass is the harmonic mean over directions.", "The distance to the next band is the least at one k-point, among the states within 0.1 eV of the edge.", "The masses are averaged over magnetic domains.", "The moments are held in their order, which a real crystal may have lost at 300 K. Another order, even of nearly the same energy, can halve or double a heavy mass.", "Values are capped at 50 mₑ. A heavier mass is only rough, and the interpolation's noise can make it far too light.", "These masses can depend strongly on the U, and with the same U two codes differed by a quarter in one of our tests. Real carriers in such a crystal may hop as small polarons, which are left out.", "The remaining notes are on the crystal's structure and ground state.", "r²SCAN+U+rVV10 can choose the wrong magnetic order, or give one to a crystal that really has none."], "caution": "Some of these results are doubtful; see the notes after them.", "structure": {"cell": {"a": 6.456, "c": 6.178}, "sites": [["Ni", "1a", 0, 0, 0], ["Tc", "1b", 0, 0, 0.5], ["Br", "6k", 0.3108, 0, 0.254]], "relaxed_in": "r²SCAN+U+rVV10 (U = 2.4 eV on Ni)", "starting_structure": "a calculated one from the Alexandria database"}, "values": {"electron_mass_mₑ": 3.2, "electron_masses_by_direction_mₑ": {"in the ab plane": "over 50", "along c": 1.1}, "electron_density_of_states_mass_mₑ": 6.6, "effective_density_of_conduction_states_at_300_K_per_cm3": 4.3e+20, "distance_to_the_next_conduction_band_of_its_spin_eV": 0.05, "hole_mass_mₑ": 3.3, "hole_masses_by_direction_mₑ": {"in the ab plane": 2.7, "along c": 6.3}, "hole_density_of_states_mass_mₑ": 4.5, "effective_density_of_valence_states_at_300_K_per_cm3": 2.4e+20, "distance_to_the_next_valence_band_of_its_spin_eV": 0.0}, "ground_state": {"method": "r²SCAN+U+rVV10", "program": "dft", "energy_above_hull_meV_per_atom": 19, "magnetic_order": "antiferromagnetic"}, "notes_on_the_results": {"notes": ["Electrons: 95 mₑ in the ab plane and 1.10 along c, with a harmonic mean of 3.22. Their density-of-states mass, with all bands and valleys, is 6.63 mₑ. At the edge's own wavevector, the next band of its spin lies 0.26 eV higher. Among the states within 0.1 eV of the edge, that vertical distance falls to about 0.05 eV.", "The magnetic cell is twice as large as the crystal's primitive cell. That folds the bands, so the next band can be the same one, brought from another wavevector.", "The remaining notes are on the crystal's structure and ground state.", "The crystal's relaxation began in space group C2/m with 8 atoms in the primitive cell, and ended within 0.03 Å of the higher symmetry of space group P-31m.", "The crystal has moments on Tc, which has no U, and in our tests on such compounds the gap in r²SCAN+U+rVV10 was typically a third of HSE06's."], "on_the_method": {"known_error": "We have no test on magnets or on bands as narrow as its electrons' and holes', whose masses depend strongly on the functional and the U, and whose real carriers often hop as small polarons."}}, "run_times": {"this_property": ["r²SCAN+U+rVV10 single point with band energies, 6 runs (16 atoms, 90 k-points, spin-polarised): from 19 s (bands at 42 k-points) to 2.5 min (bands at 320 k-points) on 16 vCPUs, summing to 6.2 min.", "BoltzTraP2, band interpolation and Boltzmann transport (16 atoms, 20 bands, 544 irreducible k-points): 7 s on 4 vCPUs (Intel Xeon).", "Together these used 1.7 vCPU-hours."]}}